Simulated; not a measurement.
{"formula": "Tl2CdMnBr6", "space_group": "R-3", "property": "effective masses", "method": {"name": "r²SCAN+U+rVV10 without spin–orbit coupling or phonons, as the bare bands' conductivity masses, averaged over each edge's carriers at 300 K", "program": "The DFT code and BoltzTraP2 26.3.1", "known_error": "We have no test on magnets, whose masses depend strongly on the functional and the U."}, "notes": ["A carrier's mass is the harmonic mean over directions.", "The distance to the next band is the least at one k-point, among the states within 0.1 eV of the edge.", "The masses are averaged over magnetic domains.", "The moments are held in their order, which a real crystal may have lost at 300 K. Another order, even of nearly the same energy, can halve or double a heavy mass.", "These masses can depend strongly on the U, and with the same U two codes differed by a quarter in one of our tests. Real carriers in such a crystal may hop as small polarons, which are left out.", "The remaining notes are on the crystal's structure and ground state.", "In our tests on five chlorides and bromides, the gap in r²SCAN with a U was up to 1.5 eV too narrow.", "r²SCAN+U+rVV10 can choose the wrong magnetic order, or give one to a crystal that really has none."], "values": {"electron_mass_mₑ": 0.51, "electron_masses_by_direction_mₑ": {"in the ab plane": 0.58, "along c": 0.41}, "electron_density_of_states_mass_mₑ": 0.51, "effective_density_of_conduction_states_at_300_K_per_cm3": 9.2e+18, "distance_to_the_next_conduction_band_of_its_spin_eV": 0.89, "hole_mass_mₑ": 0.86, "hole_masses_by_direction_mₑ": {"in the ab plane": 0.88, "along c": 0.81}, "hole_density_of_states_mass_mₑ": 1.7, "effective_density_of_valence_states_at_300_K_per_cm3": 5.5e+19, "distance_to_the_next_valence_band_of_its_spin_eV": 0.22}, "structure": {"cell": {"a": 7.608, "c": 17.936}, "sites": [["Tl", "6c", 0, 0, 0.2531], ["Cd", "3a", 0, 0, 0], ["Mn", "3b", 0, 0, 0.5], ["Br", "18f", 0.007, 0.4345, 0.2495]], "relaxed_in": "r²SCAN+U+rVV10 (U = 1.7 eV on Mn)", "starting_structure": "a calculated one from the Alexandria database"}, "ground_state": {"method": "r²SCAN+U+rVV10", "program": "dft", "energy_above_hull_meV_per_atom": 51, "magnetic_order": "antiferromagnetic"}, "notes_on_the_results": {"notes": ["The magnetic cell is twice as large as the crystal's primitive cell. That folds the bands, so the next band can be the same one, brought from another wavevector."]}, "run_times": {"this_property": ["r²SCAN+U+rVV10 single point with band energies, 7 runs (20 atoms, 108 k-points, spin-polarised): from 23 s (bands at 1 k-point) to 2.1 min (bands at 320 k-points) on 16 vCPUs, summing to 8.6 min.", "BoltzTraP2, band interpolation and Boltzmann transport (20 atoms, 8 bands, 637 irreducible k-points): 19 s on 4 vCPUs (AMD EPYC).", "Together these used 2.3 vCPU-hours."]}}